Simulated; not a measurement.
{"formula": "Cu2HfSe3", "space_group": "C2/m", "property": "point defect", "of": {"defect": "Br on Se's site", "site": ["Se", "4i", 0.4161, 0, 0.6451]}, "method": {"name": "r²SCAN supercell at one k-point, searched from several starting structures in PBEsol, corrected for its size, and set against HSE06's band edges", "program": "VASP 6.6.1, with our DFT code for the band edges and the permittivity, and pydefect 0.10.1 for the correction"}, "notes": ["Charges from +1 to −1 were calculated, in a supercell of 48 atoms whose images lie 10.3 Å apart. There, at one mean-value k-point, away from Γ, VASP relaxed twelve defect structures with PBEsol, and then, with r²SCAN, the best at each charge that the defect held. A relaxation stops, often at its first step in the second functional, once it is predicted to gain under 4 meV more in the first or 8 meV in the second, and that gain is counted. One that runs out of steps may have up to 50 meV left. The size correction (after Kumagai and Oba) uses a static permittivity of 10 to 22 by axis. Of three sites it is on the one that is lowest at a charge of +1, by 0.17 and 0.46 eV in PBEsol. Its other charges were started only there, and on another site its levels may differ.", "Br₂ is taken as no richer than at 1000 K and 1 bar, and all else is at 0 K.", "Only the nearest neighbours are listed, so longer bonds may be left out.", "The remaining notes are on the crystal's structure and ground state.", "r²SCAN puts Cu's and Ag's filled d levels too high, so such a compound's gap is typically 0.6 to 1.1 eV too narrow, and can close."], "caution": "Some of these results are doubtful; see the notes after them.", "values": {"host_band_gap_eV": 1.27, "stable_charges": [1, 0], "transition_levels": [{"charges": "+1/0", "above_valence_band_eV": 1.21, "below_conduction_band_eV": 0.06, "kind": "shallow donor"}], "formation_energy_with_fermi_level_at_valence_band_top_eV": {"+1": 0.18, "0": 1.39}, "formation_energy_with_fermi_level_in_mid_gap_eV": 0.81, "growth_for_these_energies": {"favours_the_defect": "most", "chemical_potentials_from_elements_at_0_K_eV": {"Br": -1.08, "Se": -0.48}, "in_equilibrium_with": ["Br₂ gas at 1000 K and 1 bar", "elemental Cu", "solid HfSe₂ from the Materials Project"]}}, "structure": {"cell": {"a": 19.151, "b": 3.855, "c": 6.842, "beta": 96.83}, "sites": [["Cu", "4i", 0.045, 0, 0.1596], ["Cu", "4i", 0.2906, 0, 0.5587], ["Hf", "4i", 0.3524, 0, 0.9525], ["Se", "4i", 0.0848, 0, 0.8328], ["Se", "4i", 0.2459, 0, 0.2153], ["Se", "4i", 0.4161, 0, 0.6451]], "relaxed_in": "r²SCAN", "starting_structure": "a calculated one, made by putting other elements into a structure from the Materials Project or the Crystallography Open Database and relaxing it with the learned potential PET-OMat"}, "ground_state": {"method": "r²SCAN", "program": "our DFT code", "energy_above_hull_meV_per_atom": 0, "magnetic_order": "none"}, "notes_on_the_results": {"notes": ["Aligned by the mean electrostatic potential, HSE06's valence-band top lies 0.42 eV below r²SCAN's, and its conduction-band bottom 0.10 eV above r²SCAN's, whose gap is 0.75 eV with the supercell's settings. These values leave out spin–orbit coupling, which narrows the ground state's gap by 0.04 eV. Unless it is said below, a deep level stays put while those edges move, so its depth changes by that edge's shift.", "The level (+1/0) is shallow: no deeper state of its electron was found by a search that began in PBEsol, and a hydrogen-like model with a calculated band mass of 0.8 free-electron masses binds it by roughly 0.057 eV.", "At a charge of +1, it has 3 Cu at 2.52 to 2.57 Å and 1 Hf at 2.65 Å, where Se had 3 Cu at 2.41 Å and 1 Hf at 2.55 Å.", "At a charge of −1 the extra electrons spread widely from each of the search's usual starting structures that settled in PBEsol, whose conduction band lies too low. A DX centre isn't ruled out.", "With the Fermi level at the valence-band top, the formation energy is 3.57 eV at a charge of −1. By these runs that charge is never stable, and in a larger cell the defect may not keep it."], "on_the_method": {"known_error": "Twenty donors' levels were 0.15 eV from measured ones on average, but the seven deeper than 0.1 eV were 0.4 off and the worst 1.4; formation energies were 0.5 eV off for Schottky and Frenkel pairs, nearly all in halides, and a like calculation of neutral oxygen vacancies was 0.8 eV off."}}, "run_times": {"this_property": ["Our DFT code, r²SCAN single point (12 atoms, 36 k-points): 31 s on 4 vCPUs (Intel Xeon).", "Our DFT code, HSE06 single point with band energies (12 atoms, 64 k-points, bands at 3 k-points): 5.1 min on 16 vCPUs (Intel Xeon).", "Our DFT code, r²SCAN single point with band energies (12 atoms, 100 k-points, bands at 4 k-points): 23 s on 4 vCPUs (Intel Xeon).", "Our DFT code, r²SCAN DFPT Γ-point phonons, permittivity and Born charges with their ground state (12 atoms, 135 k-points, 600-point k-mesh for the density and further k-points of its own for the field's response): 11 min on 16 vCPUs (Intel Xeon).", "pydefect, finite-size charge corrections, 12 runs: 2 to 3 s each on 4 vCPUs (AMD EPYC), summing to 27 s.", "Its runs, timed or not, include those on the perfect crystal, and any on an element, but not those behind its hull of competing phases."]}}